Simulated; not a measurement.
{"formula": "La2SiO5", "space_group": "P2_1/c", "property": "surface energy and band edges", "of": {"face": "(1 0 -1)", "termination": "O, with O at 0.23 Å and La at 0.39 Å beneath it as cut"}, "method": {"name": "r²SCAN on a slab, with HSE06 for the band edges that are marked so", "program": "dft", "known_error": "In our tests on ten faces, ionisation energies were on average 0.4 eV off in HSE06 and 0.8 in r²SCAN, and up to 1.1 and 1.7 too low (MgO), and seven faces' affinities 0.3 and 0.4 eV off on average, and up to 0.9 and 1.2; the surface energy is untested."}, "notes": ["The band edges are the crystal's own, and leave out the face's states in the gap.", "The cut isn't flat, but goes round some atoms.", "The cut breaks 13.5 La–O (2.46 to 2.72 Å) and 1.7 Si–O (1.63 Å) bonds per nm², for the two new faces together.", "The slab is bare and stoichiometric. A learned potential (PET-OMat) chose its cut and starting positions, from which r²SCAN relaxed it, with its middle held. A reconstruction may have been missed.", "The remaining notes are on the crystal's structure and ground state.", "A crystal with this formula and space group has been made, but this one began from another, predicted structure, and needn't have the same arrangement of atoms.", "The gap in r²SCAN is typically 20 to 30% too narrow, by our tests."], "caution": "Some of these results are doubtful; see the notes after them.", "structure": {"cell": {"a": 4.28, "b": 10.501, "c": 10.494, "beta": 90.72}, "sites": [["La", "4e", 0.2398, 0.0626, 0.139], ["La", "4e", 0.2447, 0.7081, 0.0787], ["Si", "4e", 0.3325, 0.1359, 0.7004], ["O", "4e", 0.2322, 0.2476, 0.2987], ["O", "4e", 0.2336, 0.5137, 0.2216], ["O", "4e", 0.2471, 0.5973, 0.4821], ["O", "4e", 0.2617, 0.1863, 0.5557], ["O", "4e", 0.2928, 0.6339, 0.7675]], "relaxed_in": "r²SCAN", "starting_structure": "a calculated one from the Alexandria database", "slab": {"atoms": 160, "thickness_A": 19.9, "surface_cell": {"a": 10.5, "b": 11.28, "gamma": 90.0}}}, "values": {"surface_energy_J_per_m2": 0.71, "ionisation_energy_eV": 6.48, "electron_affinity_eV": 1.5, "ionisation_energy_hse06_eV": 7.24, "electron_affinity_hse06_eV": 1.16, "gap_at_face_eV": 4.37, "filled_surface_states_above_valence_top_eV": 0.61, "tensile_surface_stress_averaged_over_directions_N_per_m": 0.4, "outer_atoms_move_out_from_slab_middle_A": {"O": -0.21}}, "ground_state": {"method": "r²SCAN", "program": "dft", "energy_above_hull_meV_per_atom": 66, "magnetic_order": "none"}, "notes_on_the_results": {"notes": ["Relaxing forms new Si–O bonds of 1.69 Å in place of severed ones.", "The surface stress isn't converged with thickness: a thinner slab gives 0.2 N/m.", "Another cut of this face gives 0.7 J/m².", "The remaining notes are on the crystal's structure and ground state.", "The crystal lies 66 meV per atom above another structure of this formula, one from the Materials Project in space group P2_1/c too but with its atoms arranged differently."]}, "run_times": {"this_property": ["The learned potential PET-OMat, first guess at the structure, which DFT may not use (32 atoms): 9 s on 4 vCPUs (Intel Xeon).", "The learned potential PET-OMat, screening and relaxations of candidate slabs, 3 runs (at most 128 atoms): from 4.1 min (1 face) to 16 min (13 faces) on 16 vCPUs (AMD EPYC), summing to 28 min.", "r²SCAN relaxation in a fixed cell, 9 runs (4 k-points, cell with vacuum): from 66 s (96 atoms, 6 steps) to 7.8 min (160 atoms, 9 steps) on 16 vCPUs (Intel Xeon), summing to 29 min.", "r²SCAN single point, 13 runs (cell with vacuum): from 28 s (128 atoms, 2 k-points) to 2.6 min (192 atoms, 4 k-points) on 16 vCPUs (Intel Xeon), summing to 18 min.", "r²SCAN single point, 3 runs (32 atoms): from 18 s (28 k-points) to 30 s (32 k-points) on 4 vCPUs, summing to 71 s.", "r²SCAN single point with band energies, 4 runs (4 k-points, cell with vacuum): from 7.4 min (160 atoms, bands at 14 k-points) to 10 min (192 atoms, bands at 12 k-points) on 16 vCPUs (Intel Xeon), summing to 34 min.", "r²SCAN single point with band energies, 2 runs (32 atoms, bands at 1 k-point): 12 s (12 k-points) and 14 s (20 k-points) on 4 vCPUs (Intel Xeon).", "HSE06 single point with band energies (32 atoms, 12 k-points, bands at 3 k-points): 60 s on 16 vCPUs (Intel Xeon).", "HSE06 single point, 4 runs (cell with vacuum): from 4.1 min to 8.6 min (both of those: 128 atoms, 2 k-points) on 16 vCPUs (Intel Xeon), summing to 26 min.", "Together these used 36 vCPU-hours.", "These runs were for 5 cuts of its faces together."]}}